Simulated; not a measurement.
{"formula": "AuSeBr", "space_group": "Pnma", "property": "relaxed structure and formation energy", "method": {"name": "r²SCAN+rVV10", "program": "dft", "known_error": "On crystals of molecules or chains in our tests, it missed measured formation enthalpies by 0.07 eV per atom and volumes by 3% on average. Its competing phases and elements may have used any of our builds. Put on one zero, their energies agreed within 0.13 meV per atom in nine of ten, but about one magnetic run in fifty ended in another state."}, "notes": ["A learned potential took the relaxation's first steps, and DFT finished it. No distortion of lower symmetry was looked for, except any that an order of spins or orbitals brings, so the crystal may be unstable against one.", "The values with spin–orbit coupling rest on a further run, with no atom moved. All the others leave it out.", "The hull is built from a list of measured and predicted phases of these elements, in the same method. Most of those were relaxed by a learned potential and then loosely by DFT, which in a few left the potential's cell as it was.", "In our tests the cohesive energies of 22 transition metals missed by 0.4 eV per atom on average, and a compound carries its elements' errors in proportion.", "A label such as Au1 counts that element's sites, in the structure's order.", "The formation energy is relative to fcc Au, trigonal Se and solid Br₂.", "Our list of phases has no other structure of this formula, so none was compared."], "caution": "Some of these results are doubtful; see the notes after them.", "structure": {"cell": {"a": 6.8, "b": 12.202, "c": 7.477}, "sites": [["Au", "4c", 0.0855, 0.25, 0.1415], ["Au", "4c", 0.3328, 0.25, 0.7496], ["Se", "8d", 0.0825, 0.1236, 0.8842], ["Br", "8d", 0.0859, 0.1034, 0.3726]], "relaxed_in": "r²SCAN+rVV10", "before_relaxation": {"source": "a measured one from the Crystallography Open Database", "space_group": "Pnma", "cell": {"a": 6.77, "b": 12.22, "c": 7.38}, "sites": [["Au", "4c", 0.087, 0.25, 0.1417], ["Au", "4c", 0.3344, 0.25, 0.7493], ["Se", "8d", 0.0843, 0.1243, 0.8834], ["Br", "8d", 0.0878, 0.1038, 0.3714]]}}, "values": {"formation_energy_eV_per_atom": -0.186, "energy_above_hull_meV_per_atom": 0, "cohesive_energy_eV_per_atom": 2.85, "band_gap_eV": 0.8, "gap_is_direct": false, "least_direct_gap_eV": 1.15, "density_g_per_cm3": 7.62, "volume_Å3_per_atom": 25.85, "magnetic_order": "none", "formation_energy_with_spin_orbit_eV_per_atom": -0.19, "band_gap_with_spin_orbit_eV": 0.8, "least_direct_gap_with_spin_orbit_eV": 1.16, "dimensions_of_bonding": 1, "is_polar": false, "nearest_neighbours_Å": {"Au–Se": 2.47, "Au–Br": 2.49}, "neighbours": {"Au1": "2 Se at 2.47 Å and 2 Br at 2.49 Å [AuSe₂Br₂ square, angles 77 to 95°]", "Au2": "4 Se (2 at 2.50 and 2 at 2.51 Å) [AuSe₄ square, angles 76 to 104°]", "Se": "3 Au (1 at 2.47, 1 at 2.50 and 1 at 2.51 Å)", "Br": "1 Au at 2.49 Å"}, "shortest_distances_of_other_pairs_Å": {"Au–Au": 3.38}, "lowest_mixture_of_other_formulas": [{"formula": "AuBr3", "space_group": "P2_1/c", "share_of_atoms": 0.333, "formation_energy_eV_per_atom": -0.172, "structure_is_from": "the Materials Project"}, {"formula": "AuSe", "space_group": "C2/m", "share_of_atoms": 0.333, "formation_energy_eV_per_atom": -0.088, "structure_is_from": "the Materials Project"}, {"formula": "AuSe2Br", "space_group": "Cmcm", "share_of_atoms": 0.333, "formation_energy_eV_per_atom": -0.134, "structure_is_from": "Alexandria"}], "energy_above_that_mixture_meV_per_atom": -55}, "measured": ["Measured at an unlisted temperature: a = 6.770 Å, b = 12.220 Å and c = 7.380 Å (Mootz et al., Journal of Solid State Chemistry, 1973; COD 1510612). The relaxed volume is 1.6% larger. In the measured cell, the relaxed fractional coordinates put every atom within 0.02 Å of its measured place.", "Measured: volume 25.44 Å³/atom (diffraction)."], "notes_on_the_results": {"notes": ["Through its 2 Se and 2 Br, Au1 shares edges with 2 Au. Through its 4 Se, Au2 shares edges with 4 Au.", "The strongest bonds, judged by their lengths, form chains, and the shortest contact between those is Br–Br at 3.37 Å.", "The relaxed crystal is itself among the listed phases, one from the Materials Project, and the Materials Project or the COD lists a sample in its space group.", "No moments survive from a start with parallel spins.", "The band gap is indirect, from Γ to a point near k = (0, 0, 0.47). The least direct gap lies at a point near k = (0, 0, 0.44). Here k is in the reciprocal axes of the conventional cell.", "In our tests on compounds of Rh, Ir, Pd, Pt or Au with oxygen or a halogen, so narrow a gap in r²SCAN+rVV10 was typically 45 to 65% narrower than HSE06's, which may itself be too wide."]}, "run_times": {"relaxation_and_ground_state": ["r²SCAN+rVV10 single point, 2 runs (24 atoms): 15 s (64 k-points) and 17 s (18 k-points, spin-polarised) on 16 vCPUs (AMD EPYC).", "r²SCAN+rVV10 single point (24 atoms, 24 k-points): 28 s on 4 vCPUs (AMD EPYC).", "r²SCAN+rVV10 relaxation, 3 runs (24 atoms): from 14 s (36 k-points, 2 steps) to 18 s (18 k-points, 7 steps) on 16 vCPUs (AMD EPYC), summing to 49 s.", "r²SCAN+rVV10 single point with band energies, 4 runs (24 atoms, 36 k-points): from 10 s (bands at 7 k-points) to 29 s (bands at 72 k-points) on 16 vCPUs (AMD EPYC), summing to 72 s.", "r²SCAN+rVV10+SOC single point with band energies (24 atoms, 24 k-points, bands at 15 k-points): 40 s on 16 vCPUs (AMD EPYC).", "Together these used 53 vCPU-minutes."]}}